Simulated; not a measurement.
{"formula": "CeMgPd", "space_group": "P-62m", "property": "optical response and colour of a metal", "method": {"name": "r²SCAN", "program": "dft", "known_error": "In our tests on 21 metals, its reflectance near 633 nm missed the measured one by 4 percentage points in the median, but by 19 to 28 in copper, TiN and AuAl₂, and in an earlier test by 38 in VN."}, "notes": ["The spectrum is that of independent particles, without local fields or spin–orbit coupling. The free electrons' damping isn't calculated, but taken as 0.1 eV. The transitions between bands are smeared by 0.1 eV, and their lifetimes, which would smooth peaks and dips, are left out.", "A reflectance is a flat surface's at normal incidence, and the colour is that of its mirror reflection in daylight. They and ε are means over polarisations. The film is free-standing and has that mean ε, and the sunlight is AM1.5G. The sphere is far smaller than the wavelength, and a value for a range is a mean over photon energy. The dip is the lowest clear local minimum from 390 to 750 nm, and its place is only rough.", "These are the figures of the magnetic order that is given, and can change much with that order. The plasma energy and colour can be far off if the moments are false. Correlation, which makes the electrons of a narrow f band heavier, is left out, so the real plasma energies are probably lower. r²SCAN misplaces the f levels of Ce, so the transitions from or to them are unreliable.", "The lowest plasmon is taken as the first energy at which ε₁ rises through zero with an ε₂ under 2, or under 5 if that zero is sharp. The strongest peak of energy loss can lie far higher. Over 8 eV ε₁ often grazes zero, so the plasmon can be many eV wide, and another zero could have counted. Its energy hasn't been tested against measurement.", "The remaining notes are on the crystal's structure and ground state.", "r²SCAN leaves the 4f electron of trivalent Ce at the Fermi level, which can make an insulator a metal. A partly filled 4f shell has several states in r²SCAN, and a calculation can end in one that is up to 0.1 eV per atom above the lowest.", "r²SCAN can give a metal moments that are too large, or that the real one lacks, and can choose the wrong order."], "caution": "The crystal's structure or ground state is in some doubt; see the notes after the results.", "structure": {"cell": {"a": 7.712, "c": 4.069}, "sites": [["Ce", "3f", 0.4179, 0, 0], ["Mg", "3g", 0.7646, 0, 0.5], ["Pd", "1a", 0, 0, 0], ["Pd", "2d", "1/3", "2/3", 0.5]], "relaxed_in": "r²SCAN", "starting_structure": "a measured one from the Crystallography Open Database"}, "values": {"unscreened_plasma_energy_of_free_electrons_eV": 2.83, "least_unscreened_plasma_energy_over_polarisations_eV": 2.6, "polarisation_of_plasmon_and_onset": "along c", "lowest_plasmon_eV": 10.66, "interband_onset_eV": null, "reflectance_percent": {"450 nm": 46, "550 nm": 53, "633 nm": 62, "650 nm": 63}, "permittivity_at_633_nm": {"ε1": -8.0, "ε2": 14}, "dip_in_reflectance": {"wavelength_nm": 400, "reflectance_percent": 41}, "interband_ε2": {"0.5 eV": 87, "0.75 eV": 51, "1 eV": 31, "1.25 eV": 25, "1.5 eV": 23, "2 eV": 13, "3 eV": 8.7, "5 eV": 6.0}, "plasmonic_quality_−ε1/ε2_at_633_nm": 0.55, "colour_CIELAB": {"L*": 79, "a*": 3, "b*": 8, "C*": 9}, "sunlight_absorbed_by_an_opaque_piece_percent": 40, "daylight_through_a_10_nm_film_percent": 34, "width_of_hyperbolic_range_eV": 0.0, "absorption_of_a_small_sphere_in_water_um2_per_um3": {"400 to 700 nm": 24, "700 to 1350 nm": 5.7}, "mean_interband_ε2_from_800_to_2500_nm": 39}, "ground_state": {"method": "r²SCAN", "program": "dft", "energy_above_hull_meV_per_atom": 0, "magnetic_order": "ferromagnetic", "kind_of_order_is_decided_in_this_method": false}, "notes_on_the_results": {"notes": ["The DFT code chose how many empty bands to sum for the spectrum, and its ε₁ includes the higher ones' part at each photon energy. The spectrum's run starts from the saved density of an earlier SCF, which was checked to have the ground state's energy and moments. That SCF may have taken several tries, with other starts or solvers. Those count in the run's time, but not in its input, iterations or warnings.", "The free electrons' plasma energy is 2.83 eV (2.6 across c and 3.2 along c). The plasmon is given for light polarised along c, where the crystal conducts best. That polarisation's ε₁ first rises through zero at 2.95 eV, but with an ε₂ of 9.0 that is too damped to count as a plasmon. The lowest zero that is sharp, or has little loss, is the plasmon at 10.66 eV.", "For light polarised along c, the ε₂ of the transitions between bands is already over 1 at 0.3 eV, the lowest energy that is looked at, so no onset is given. A clear window, in which it stays under 1 just above the plasmon, is looked for only where the plasmon lies under 5 eV.", "The absorption of a small sphere of it in water has no strong, clear peak between 0.5 and 5 eV, but rises to 88 μm² per μm³ by 5 eV. The sphere's plasmon needs ε₁ near −3.5 and a small ε₂.", "From 2.95 eV to 3.39 eV, ε₁ is negative for one polarisation and positive for another. But to count as hyperbolic it has to be larger in size than ε₂ in both, and no such range is 0.05 eV wide. Within that stretch it comes nearest at 3.07 eV, where ε is −0.80 + 8.5i across c and 0.93 + 9.6i along c.", "The remaining notes are on the crystal's structure and ground state.", "The magnetic order is undecided, since the runs disagree on how the lowest states rank.", "The magnetic order is in doubt, since the runs that ranked the orders may have filled the orbitals differently.", "Two rougher runs on one structure, from the same starting spins, ended 33 meV per atom apart, probably in different states of the electrons, so the differences between the crystal's magnetic orders are in doubt."]}, "run_times": {"this_property": ["r²SCAN single point with independent-particle optics (9 atoms, 588 k-points, k·p interpolation between the k-points, spin-polarised): 2.7 h on 16 vCPUs (Intel Xeon)."]}}